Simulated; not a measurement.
{"formula": "C6H6KNaO7", "space_group": "P-1", "property": "effective masses", "method": {"name": "r²SCAN+rVV10 without spin–orbit coupling or phonons, as the bare bands' conductivity masses, averaged over each edge's carriers at 300 K", "program": "The DFT code and BoltzTraP2 26.3.1"}, "notes": ["A carrier's mass is the harmonic mean over directions.", "The distance to the next band is the least at one k-point, among the states within 0.1 eV of the edge.", "A density-of-states mass gives the effective density of states at 300 K, and can lie under the conductivity mass where a band isn't parabolic.", "Coordinates of k are in the reciprocal axes of the conventional cell.", "The remaining notes are on the crystal's structure and ground state.", "The gap in r²SCAN+rVV10 is typically 20 to 30% too narrow, by our tests."], "caution": "Some of these results are doubtful; see the notes after them.", "structure": {"cell": {"a": 5.808, "b": 8.194, "c": 10.039, "alpha": 72.94, "beta": 76.57, "gamma": 71.22}, "sites": [["K", "2i", 0.1904, 0.2036, 0.7125], ["Na", "2i", 0.2645, 0.8768, 0.5531], ["H", "1a", 0, 0, 0], ["H", "1h", 0.5, 0.5, 0.5], ["H", "2i", 0.0928, 0.5966, 0.6584], ["H", "2i", 0.2002, 0.3861, 0.0022], ["H", "2i", 0.412, 0.6375, 0.8305], ["H", "2i", 0.3655, 0.558, 0.0981], ["H", "2i", 0.4351, 0.2019, 0.0668], ["C", "2i", 0.0892, 0.1518, 0.107], ["C", "2i", 0.2143, 0.3456, 0.2229], ["C", "2i", 0.2431, 0.275, 0.0933], ["C", "2i", 0.2517, 0.1899, 0.354], ["C", "2i", 0.4079, 0.533, 0.3073], ["C", "2i", 0.4046, 0.451, 0.1916], ["O", "2i", 0.0259, 0.5385, 0.7525], ["O", "2i", 0.0421, 0.8975, 0.7818], ["O", "2i", 0.1114, 0.1044, 0.9919], ["O", "2i", 0.0817, 0.1971, 0.4588], ["O", "2i", 0.3541, 0.6947, 0.2919], ["O", "2i", 0.4451, 0.0663, 0.349], ["O", "2i", 0.4796, 0.419, 0.4222]], "relaxed_in": "r²SCAN+rVV10", "starting_structure": "a measured one from the Crystallography Open Database"}, "values": {"electron_mass_mₑ": 13, "electron_masses_by_direction_mₑ": {"at 15° from b": 6.5, "at 11° from the normal to the bc plane": 18, "at 12° from the normal to the ab plane": 35}, "electron_density_of_states_mass_mₑ": 9.0, "effective_density_of_conduction_states_at_300_K_per_cm3": 6.8e+20, "conduction_bottom_at": "zone-boundary point k = (0.5, 0.5, 0)", "distance_to_the_next_conduction_band_eV": 0.07, "hole_mass_mₑ": 3.3, "hole_masses_by_direction_mₑ": {"at 2° from [111]": 1.2, "at 17° from the normal to the bc plane": 26, "at 9° from [01−1]": 50}, "hole_density_of_states_mass_mₑ": 10, "effective_density_of_valence_states_at_300_K_per_cm3": 8.4e+20, "valence_top_at": "near k = (0.19, 0.5, 0.37)", "distance_to_the_next_valence_band_eV": 0.02}, "ground_state": {"method": "r²SCAN+rVV10", "program": "dft", "energy_above_hull_meV_per_atom": 121, "magnetic_order": "none"}, "notes_on_the_results": {"notes": ["The remaining notes are on the crystal's structure and ground state.", "Its volume ends 5% smaller than in the measured structure from which it began."], "on_the_method": {"known_error": "We have no test on bands as narrow as its electrons' and holes', whose masses depend strongly on the functional, and whose real carriers often hop as small polarons."}}, "run_times": {"this_property": ["r²SCAN+rVV10 single point with band energies, 6 runs (42 atoms, 24 k-points): from 8 s (bands at 1 k-point) to 36 s (bands at 320 k-points) on 16 vCPUs (AMD EPYC), summing to 2.5 min.", "BoltzTraP2, band interpolation and Boltzmann transport (42 atoms, 8 bands, 587 irreducible k-points): 7 s on 4 vCPUs (AMD EPYC).", "Together these used 40 vCPU-minutes."]}}